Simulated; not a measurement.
{"formula": "Ba2AgInTe5", "space_group": "Cmc2_1", "property": "Bader charges", "method": {"name": "r²SCAN+rVV10, with Bader's analysis of the density", "program": "our DFT code", "known_error": "In our tests on over 100 crystals, our DFT code's and VASP's mean charges of an element differed by 0.01 e in the median, and by about 0.3 e at most, in perchlorates, where our DFT code's match a calculation with all the electrons."}, "notes": ["Sites are numbered by element in the order of the structure's list, and are given only where an element's atoms differ by 0.05 e or more.", "A Bader charge is not an oxidation state: in a salt it's usually smaller, and in an alloy it also counts how the atoms share the space.", "Our own script averages the atoms' charges, and gives any maximum of the density on a bond between two like atoms of a non-metal or metalloid to those atoms.", "The values leave out spin–orbit coupling.", "The remaining notes are on the crystal's structure and ground state.", "r²SCAN+rVV10 puts Cu's and Ag's filled d levels too high, so such a compound's gap is typically 0.6 to 1.1 eV too narrow, and can close."], "structure": {"cell": {"a": 4.811, "b": 21.367, "c": 13.002}, "sites": [["Ag", "4a", 0, 0.2466, 0], ["Ba", "4a", 0, 0.0649, 0.3713], ["Ba", "4a", 0, 0.1548, 0.7189], ["In", "4a", 0, 0.4268, 0.5366], ["Te", "4a", 0, 0.0189, 0.1144], ["Te", "4a", 0, 0.2983, 0.5732], ["Te", "4a", 0, 0.318, 0.8092], ["Te", "4a", 0, 0.375, 0.0335], ["Te", "4a", 0, 0.4435, 0.3255]], "relaxed_in": "r²SCAN+rVV10", "starting_structure": "a calculated one from the Alexandria database"}, "values": {"mean_charges_e": {"Ag": 0.08, "Ba": 1.41, "In": 0.82, "Te": -0.75}, "charges_of_unlike_sites_e": {"Te1": -0.78, "Te2": -0.49, "Te3": -0.55, "Te4": -0.88, "Te5": -1.04}, "mean_basin_volumes_Å3": {"Ag": 27.4, "Ba": 29.7, "In": 23.8, "Te": 44.5}}, "ground_state": {"method": "r²SCAN+rVV10", "program": "our DFT code", "energy_above_hull_meV_per_atom": 81, "magnetic_order": "none"}, "run_times": {"this_property": ["Our DFT code, r²SCAN+rVV10 single point with Bader charges (18 atoms, 81 k-points): 44 s on 16 vCPUs (AMD EPYC)."]}}